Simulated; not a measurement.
{"formula": "Ga8As7P", "space_group": "F-43m", "property": "second-order optical susceptibility", "method": {"name": "r²SCAN perturbation theory to third order, for the electrons at low frequency with the ions held", "program": "The DFT code, with our own scripts for the figures over directions", "known_error": "In our tests on CdTe, ZnGeP₂, GaAs and ZnO, whose gaps in r²SCAN are under 1.5 eV, the largest entries were 1.2, 1.2, 1.35 and 3.2 times those measured with infrared light (ZnO's by Zu et al., arXiv:2304.14532), and a smaller entry was far rougher."}, "notes": ["The response has local fields but no excitons, and keeps r²SCAN's own gap, which is about 1.1 eV on its k-mesh, though a mesh can miss the band edges.", "d is half of χ⁽²⁾, in Voigt's notation with x, y and z along a, b and c. Symmetry, and Kleinman's at low frequency, gives the entries that aren't listed, and all change sign in the inverted crystal.", "A powder's d is Kurtz and Perry's root mean square over orientations, which ignores phase matching. The largest d is a size, without its sign.", "A direction in square brackets is a lattice vector's.", "The remaining notes are on the crystal's structure and ground state.", "The gap in r²SCAN is typically 20 to 30% too narrow, by our tests."], "values": {"powder_d_pm_per_V": 81.6, "largest_d_with_pump_and_harmonic_polarised_alike_pm_per_V": 112, "light_polarised_for_that_d": "along [111]", "d_pm_per_V": {"d14": -96.6}, "refractive_index": 3.356, "miller_ratio_pm_per_V": 0.076}, "measured": ["Measured on GaAs0.875P0.125 (alloy): refractive index 3.35 (polycrystal, at 1030 nm, 87 K, Se- or Te-doped, n~1e18 cm-3)."], "structure": {"cell": {"a": 11.278}, "sites": [["Ga", "16e", 0.1251, 0.1251, 0.1251], ["Ga", "16e", 0.6227, 0.6227, 0.6227], ["As", "4a", 0, 0, 0], ["As", "24g", -0.0001, 0.25, 0.25], ["P", "4b", 0.5, 0.5, 0.5]], "relaxed_in": "r²SCAN", "starting_structure": "an ordered model of a disordered alloy, made by putting other elements into a structure from the Materials Project or the Crystallography Open Database and relaxing it with the learned potential PET-OMat"}, "ground_state": {"method": "r²SCAN", "program": "dft", "energy_above_hull_meV_per_atom": 3, "magnetic_order": "none"}, "notes_on_the_results": {"notes": ["Miller's ratio is the powder's d over the cube of the mean linear susceptibility. The run bounds its own numerical error at 0.01 pm/V in an entry of d."]}, "run_times": {"this_property": ["r²SCAN DFPT Raman tensors and χ⁽²⁾ with their ground state (16 atoms, 3×3×3 k-mesh, 5×5×5 k-mesh for the density and further k-points of its own for the field's response): 8.0 min on 16 vCPUs (AMD EPYC)."]}}